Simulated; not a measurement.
{"formula": "Ag2Ga3Al4", "space_group": "C2/m", "property": "relaxed structure and formation energy", "method": {"name": "r²SCAN", "program": "dft", "known_error": "On alloys and other crystals with few anions or none in our tests, it missed measured formation enthalpies by 0.05 eV per atom and volumes by 1.5% on average. Its competing phases and elements may have used any of our builds. Put on one zero, their energies agreed within 0.13 meV per atom in nine of ten, but about one magnetic run in fifty ended in another state."}, "notes": ["A learned potential took the relaxation's first steps, and DFT finished it. No distortion of lower symmetry was looked for, except any that an order of spins or orbitals brings, so the crystal may be unstable against one.", "The hull is built from a list of measured and predicted phases of these elements, in the same method. Most of those were relaxed by a learned potential and then loosely by DFT, which in a few left the potential's cell as it was.", "In our tests the cohesive energies of 22 transition metals missed by 0.4 eV per atom on average, and a compound carries its elements' errors in proportion.", "The states at the Fermi level are averaged over about 0.1 eV.", "A label such as Ga1 counts that element's sites, in the structure's order.", "The formation energy is relative to fcc Ag, α-Ga and fcc Al.", "Our list of phases has no other structure of this formula, so none was compared."], "values": {"formation_energy_eV_per_atom": 0.064, "energy_above_hull_meV_per_atom": 83, "cohesive_energy_eV_per_atom": 3.12, "band_gap_eV": 0.0, "states_at_fermi_level_per_eV_per_atom": 0.33, "unenhanced_sommerfeld_coefficient_mJ_per_K2_per_mol_of_atoms": 0.77, "density_g_per_cm3": 5.91, "volume_Å3_per_atom": 16.63, "magnetic_order": "none", "dimensions_of_bonding": 3, "is_polar": false, "nearest_neighbours_Å": {"Ga–Al": 2.78, "Ag–Al": 2.82}, "neighbours": {"Ag": "5 Al (3 at 2.82 and 2 at 2.85 Å), 5 Ga (1 at 2.84, 2 at 2.89 and 2 at 2.93 Å) and 2 Ag at 2.90 Å [cuboctahedron]", "Ga1": "6 Al (2 at 2.78 and 4 at 2.84 Å), 2 Ga at 2.90 Å and 4 Ag at 2.93 Å [cuboctahedron]", "Ga2": "5 Al (2 at 2.80, 1 at 2.82 and 2 at 2.87 Å), 3 Ag (1 at 2.84 and 2 at 2.89 Å) and 4 Ga (2 at 2.90 and 2 at 2.98 Å) [cuboctahedron]", "Al1": "5 Ga (1 at 2.78, 2 at 2.80 and 2 at 2.87 Å), 2 Ag at 2.85 Å and 5 Al (2 at 2.88, 2 at 2.90 and 1 at 2.93 Å) [cuboctahedron]", "Al2": "3 Ag at 2.82 Å, 3 Ga (1 at 2.82 and 2 at 2.84 Å) and 6 Al (2 at 2.86, 2 at 2.88 and 2 at 2.90 Å) [cuboctahedron]"}, "lowest_mixture_of_other_formulas": [{"formula": "AgAl", "space_group": "Pmmn", "share_of_atoms": 0.444, "formation_energy_eV_per_atom": -0.043, "structure_is_from": "Alexandria"}, {"formula": "Ga", "share_of_atoms": 0.333}, {"formula": "Al", "share_of_atoms": 0.222}], "energy_above_that_mixture_meV_per_atom": 83}, "structure": {"cell": {"a": 12.437, "b": 2.899, "c": 8.483, "beta": 101.8}, "sites": [["Ag", "4i", 0.3294, 0, 0.7751], ["Ga", "2a", 0, 0, 0], ["Ga", "4i", 0.3398, 0, 0.4434], ["Al", "4i", -0.0001, 0, 0.6727], ["Al", "4i", 0.3325, 0, 0.1088]], "relaxed_in": "r²SCAN", "before_relaxation": {"source": "a calculated one from the Alexandria database", "space_group": "C2/m", "cell": {"a": 12.908, "b": 2.88, "c": 8.604, "beta": 103.3}, "sites": [["Ag", "4i", 0.3296, 0, 0.781], ["Ga", "2a", 0, 0, 0], ["Ga", "4i", 0.3377, 0, 0.4478], ["Al", "4i", 0.0007, 0, 0.6741], ["Al", "4i", 0.3313, 0, 0.1115]]}}, "notes_on_the_results": {"notes": ["No moments survive from a start with parallel spins."]}, "run_times": {"relaxation_and_ground_state": ["The learned potential PET-MAD, first guess at the structure, which DFT may not use (9 atoms): 17 s on 4 vCPUs (AMD EPYC).", "r²SCAN single point, 2 runs (9 atoms): 5 s (240 k-points, light settings) and 12 s (81 k-points, spin-polarised) on 4 vCPUs (AMD EPYC).", "r²SCAN single point, 2 runs (9 atoms): 8 s (648 k-points) and 8 s (240 k-points, spin-polarised, light settings) on 16 vCPUs (AMD EPYC).", "r²SCAN relaxation, 2 runs (9 atoms): 14 s (324 k-points, 8 steps) and 22 s (648 k-points, 7 steps) on 16 vCPUs (AMD EPYC).", "r²SCAN single point with band energies (9 atoms, 400 k-points, bands at 414 k-points): 12 s on 16 vCPUs (AMD EPYC).", "Together these used 19 vCPU-minutes."]}}